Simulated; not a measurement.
{"molecule": "SnMe3I", "what": "The cross section and rate for the ionisation of iodotrimethyltin by electrons, with its polarisability, in the gas", "formula": "C3H9ISn", "ligands": {"Me": "methyl"}, "about": "Each species is calculated as one molecule in vacuum, in its lowest form found. Molecules are chosen to fill series, and some have never been made.", "series": ["The ions of MMe3I, in the gas", "The ions of SnIX3, in the gas", "The ions of SnMe3X, in the gas", "The ions of SnMeₙI, in the gas", "The ions of SnMe₄₋ₙIₙ, in the gas"], "method": {"structure": "The lowest form found of the neutral, a singlet, from starts that the learned potential OrbMol-v2 proposed. It was relaxed in ωB97X-D3(BJ), in PySCF.", "cross_section": "The binary-encounter-Bethe (BEB) model of Kim and Rudd (Phys. Rev. A 50, 3954), a formula with no fitted constant, on the binding and kinetic energies of Hartree–Fock orbitals from PySCF 2.15.1. Those are in def2-TZVP. The level with the largest share (93%) of the orbital that ωB97X-D3(BJ)'s ion lacks is moved to ωB97M-V's vertical ionisation energy, as is any that lies above that, and the others keep Hartree–Fock's energies, which are often too deep. The rates depend strongly on those levels, so they're rougher than the peak. It's the total over all the ions that a collision gives, but leaves out excitation followed by autoionisation. Orbitals of like energies are listed together. Atoms beyond Ne have that basis uncontracted, and SBKJC core potentials, after Huo and Kim (Chem. Phys. Lett. 319, 576). Ionisation from those cores is left out.", "on_G₀W₀'s_levels": "The same sum, on ωB97X-D3(BJ)'s orbitals in that basis, with their binding energies from PySCF's G₀W₀ (density-fitted, by analytic continuation), and with no level moved. Each estimates a band of the photoelectron spectrum, without spin–orbit coupling, though beyond about 20 eV a real band often breaks up into satellites. Levels that DFT puts deeper than 40 eV only keep DFT's energies, and are marked so. A level's make-up is Löwdin's, in the free atoms' orbitals.", "dipole_and_polarisability": "ωB97M-V without its VV10 term, in PySCF, with all electrons in x2c-TZVPPall and diffuse functions. The polarisability is the electronic part alone, from the dipole in small static fields."}, "checks_against_measurements": ["On 13 measured peak cross sections of main-group molecules (etchants, CO2 and halides of Si, Ga, Ge and Sn), BEB on Hartree–Fock's levels is off by a mean of 1.54 Å² (20.6%), and it misses the limits that were set beforehand (20% in values, 50% in their differences, and 85% of those with the right sign). Its mean signed error is -9.8%, and its largest is 3.71 Å². Its differences between related molecules are 38% off, and 10 of the 11 that are clearly not zero have the right sign. On those 13, BEB on G₀W₀'s levels is off by 22.7%, and misses the limits too. On 7 more (alcohols, oxides of nitrogen and C2H2), which are too few to judge, the two are off by 12.5% and 20.6%, or 16.1% and 19.5% with a rough value for SiMe4.", "The rates, and the cross sections away from the peak, aren't checked.", "On 240 measured photoelectron bands up to 20 eV, of 50 small closed-shell molecules with no metal (matched in order), G₀W₀ is off by a mean of 0.24 eV (1.6%) and at most 1.0 eV, which passes the limit of 3% that was set beforehand. On 58 measured first bands of closed shells, many with heavy atoms, G₀W₀ is off by a mean of 0.15 eV (1.3%) and at most 0.5 eV, which passes the limit of 3% that was set beforehand. Radicals' aren't checked.", "On 16 measured polarisabilities (of hydrides, halides, three metallocenes and OsO4), ωB97M-V is off by a mean of 0.31 Å³ (3.6%), which passes the limit of 6% that was set beforehand, as do its trends. It had no case like this one, so this counts as unchecked."], "vertical_ionisation_energy_eV": {"ωB97M-V": 8.94, "PBE0-D3(BJ)": 8.77, "r²SCAN-D4": 8.65, "B2GP-PLYP-D3(BJ)": 8.9, "CCSD(T)": 8.99}, "Hartree–Fock_orbitals_[binding_eV,kinetic_eV,electrons]": [[9.7, 14.9, 4, "moved to the ionisation energy"], [10.9, 15.8, 2], [11.4, 23.4, 4], [15.1, 25.8, 6], [15.4, 24.3, 6], [16.4, 16.5, 2], [23.7, 11.1, 2], [25.3, 32.7, 4], [26.0, 28.6, 2], [305.4, 435.9, 6]], "BEB_cross_section_Å²": {"10 eV": 0.558, "12 eV": 1.9, "15 eV": 4.3, "20 eV": 8.77, "30 eV": 14.3, "50 eV": 18.1, "70 eV": 18.3, "100 eV": 17.1, "200 eV": 12.8, "500 eV": 7.19, "1000 eV": 4.28}, "its_peak": {"eV": 62, "Å²": 18.4}, "BEB_rate_coefficient_for_Maxwellian_electrons_m³_per_s": {"kT = 2 eV": {"value": 9.1e-16, "with_the_methods'_highest_and_lowest_ionisation_energies": [8.9e-16, 1.1e-15]}, "kT = 3 eV": {"value": 6.1e-15, "with_the_methods'_highest_and_lowest_ionisation_energies": [6e-15, 6.8e-15]}, "kT = 5 eV": {"value": 3.4e-14, "with_the_methods'_highest_and_lowest_ionisation_energies": [3.3e-14, 3.6e-14]}, "kT = 10 eV": {"value": 1.5e-13, "with_the_methods'_highest_and_lowest_ionisation_energies": [1.5e-13, 1.6e-13]}}, "on_G₀W₀'s_levels": {"G₀W₀_levels_[binding_eV,kinetic_eV,electrons,make-up]": [[9.3, 15.8, 4, "86% I 5p"], [10.5, 16.5, 2, "65% I 5p"], [10.8, 23.7, 4, "61% C 2p"], [14.2, 26.3, 6, "59% C 2p, 38% H 1s"], [14.5, 24.5, 6, "59% C 2p, 35% H 1s"], [15.3, 16.9, 2, "45% C 2p, 31% Sn 5s"], [20.5, 13.3, 2, "78% I 5s"], [22.2, 33.6, 4, "52% C 2s, 39% H 1s"], [22.7, 26.5, 2, "44% C 2s, 31% H 1s"], [279.5, 435.5, 6, "99% C 1s", "DFT's"]], "BEB_cross_section_Å²": {"10 eV": 0.306, "12 eV": 1.79, "15 eV": 4.43, "20 eV": 9.33, "30 eV": 15.5, "50 eV": 19.4, "70 eV": 19.5, "100 eV": 18.2, "200 eV": 13.6, "500 eV": 7.61, "1000 eV": 4.53}, "its_peak": {"eV": 61, "Å²": 19.6}, "BEB_rate_coefficient_for_Maxwellian_electrons_m³_per_s": {"kT = 2 eV": 8.4e-16, "kT = 3 eV": 6e-15, "kT = 5 eV": 3.5e-14, "kT = 10 eV": 1.6e-13}, "agreement": "Its first level, at 9.32 eV, is 1% above ωB97M-V's vertical ionisation energy without its spin–orbit shift. Its peak is 7% above that on Hartree–Fock's levels, and its rate at kT = 3 eV is 1% below theirs."}, "in_ωB97M-V": {"dipole_moment_D": 3.07, "mean_polarisability_Å³": 17.1}, "atoms_in_ωB97X-D3(BJ)_Å": "Sn 0.000 0.000 0.000; C 1.849 -1.034 -0.139; H 1.706 -2.094 0.114; H 2.575 -0.600 0.563; H 2.255 -0.963 -1.160; C 0.204 2.090 -0.316; H 0.937 2.507 0.389; H -0.762 2.590 -0.156; H 0.543 2.292 -1.343; C -1.516 -0.865 -1.210; H -2.470 -0.344 -1.045; H -1.645 -1.925 -0.949; H -1.248 -0.790 -2.275; I -0.810 -0.291 2.521", "run_times": ["ωB97X-D3(BJ) relaxations of a neutral species, with its vibrations, and its single points in four functionals and with spin–orbit coupling, and its ions at that structure, its Hartree–Fock orbitals and its dipole in small fields, in PySCF (14 atoms): 542 s on 8 vCPUs (AMD EPYC).", "ωB97X-D3(BJ) single points of a neutral and its cation, with the neutral's Hartree–Fock orbitals and G0W0 levels, in PySCF (14 atoms): 93 s on 8 vCPUs (Intel Xeon)."]}